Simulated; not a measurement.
{"film": "amorphous In–Ga–Zn oxide (In:Ga:Zn = 5:1:3)", "defect": "none", "method": "Plane-wave PAW DFT in VASP 6.6.1, with the potentials In_d, Ga_d_GW, Zn, O and H, at 450 eV, in a periodic amorphous cell of about 72 metal atoms, made self-consistent at the one k-point (¼, ¼, ¼). Each run begins with a rough one in PBEsol, which in a charged cell gives a BRMIX warning, as it starts from neutral atoms. Every run is a single point at a structure that r²SCAN relaxed in our DFT code, in a cell that a learned potential had quenched. r²SCAN and LAK are meta-GGAs, and HSE06 is a screened hybrid. A shift is a core electron's binding energy, as XPS sees it, less its element's mean in the perfect cell. An initial-state shift has no hole, and is that of the depth of r²SCAN's 1s level, for the metals too. A shift with the hole comes from the cost in total energy of taking an electron from one atom's O 1s, In 3d, Ga 2p or Zn 2p shell and out of the cell, while the valence electrons relax, without spin, and the atoms and the other core electrons are held. That cost less the 1s level's depth is set against its mean over eight O, or two atoms of that metal, drawn at random from the perfect cell, and the difference is added to the initial-state shift. So a cell's drawn atoms of one element have the same mean shift in every method, and the methods' agreement on the metals is partly by construction. The crystals were relaxed in r²SCAN in VASP, and then run likewise. In, Ga and Zn count as bonded to O within 2.65, 2.35 and 2.5 Å, and to H within 2.45, 2.2 and 2.25, and H to O within 1.3.", "film's_making": "The film is modelled by 6 cubic, periodic and stoichiometric cells of 168 atoms, with no surface and no hydrogen of their own. A learned potential cooled each from a melt, at 10 K/ps from 1,900 to 700 K, at no pressure. 2 more of this film's cells were dropped for beginning to crystallise. r²SCAN relaxed the cells to zero pressure, though a cube keeps a shear stress of about 1 GPa, and aged them: it put a vacancy (neutral, and +2) or a proton at each O, or a hydride beside each metal atom, relaxed, undid that and relaxed again, and kept any form that was over 0.04 eV lower with no O–O or metal–metal bond. A wider search can still find lower ones. A sputtered or ALD film isn't made so, and its structure may differ.", "known_errors": "An initial-state shift can have the wrong sign beside a defect: in our first 450 or so defects, r²SCAN's hole added 0.4 to 1.0 eV at a hydroxyl, and took 0.3 to 1.0 eV from a metal with trapped electrons, 0.2 ± 0.1 from a hydride's metal and 0.1 ± 0.2 from an O beside a vacancy. Beside a charged defect that was alone, with no free carriers, the shifts would be roughly 0.2 eV higher for each positive charge and lower for each negative one, which can be 100% of them, and that isn't added. The few drawn atoms leave the zero of the shifts with a hole unsure by about 0.04 eV, or 8% of a shift of 0.5 eV. In five defects' cells, a cutoff of 600 eV or four k-points moved r²SCAN's shifts by at most 0.01 eV, or 2% of their mean size. Between gases, such shifts were within about 5% of those of PySCF with all electrons, though each metal had only two or three gases. No larger cell was tried, and no second code has repeated a film.", "lab_check": "Against hydroxyls' measured O 1s shifts in eight crystalline hydroxides and oxyhydroxides, r²SCAN's were 14% (0.16 eV) off on average, mostly too small, which passes our bar of 25%. LAK's and HSE06's were 12% off. In amorphous InGaZnO₄, ZnGa₂O₄ and ZnAl₂O₄, seven separations of O 1s from a metal's line, less the same in that metal's own oxide, were 92% (0.23 eV) off in r²SCAN, which misses that bar, though the sources themselves scatter by 0.1 to 0.3 eV. The shifts of metal–metal bonds in GaSe and InSe had the right sign and were 33% too small, but are too few for a test. No shift at a vacancy or a hydride was checked.", "series": "XPS shifts: perfect cells of amorphous In–Ga–Zn oxide (In:Ga:Zn = 5:1:3)", "cell": {"name": "cell 5", "atoms": "In40 Ga8 Zn24 O96", "side_Å": 12.97, "film's_density_g/cm³": 6.31}, "atoms": [{"line": "In 3d of atom 10", "neighbours": "O at 2.10, 2.13, 2.13, 2.18, 2.27 and 2.31 Å; nearest metal Zn at 3.13 Å", "initial-state_shift_in_r²SCAN_eV": -0.45, "shift_with_the_hole_eV": {"r²SCAN": -0.39, "LAK": -0.41, "HSE06": -0.39}}, {"line": "In 3d of atom 16", "neighbours": "O at 2.14, 2.21, 2.21, 2.22, 2.22 and 2.46 Å; nearest metal Zn at 3.05 Å", "initial-state_shift_in_r²SCAN_eV": 0.19, "shift_with_the_hole_eV": {"r²SCAN": 0.13, "LAK": 0.16, "HSE06": 0.14}}, {"line": "Ga 2p of atom 46", "neighbours": "O at 1.79, 1.87, 1.87 and 1.94 Å; nearest metal Ga at 3.05 Å", "initial-state_shift_in_r²SCAN_eV": 0.15, "shift_with_the_hole_eV": {"r²SCAN": 0.12, "LAK": 0.14, "HSE06": 0.14}}, {"line": "Ga 2p of atom 47", "neighbours": "O at 1.79, 1.83, 1.83 and 1.87 Å; nearest metal Zn at 3.07 Å", "initial-state_shift_in_r²SCAN_eV": -0.42, "shift_with_the_hole_eV": {"r²SCAN": -0.4, "LAK": -0.42, "HSE06": -0.41}}, {"line": "Zn 2p of atom 48", "neighbours": "O at 1.88, 1.97, 1.98 and 1.99 Å; nearest metal Zn at 3.03 Å", "initial-state_shift_in_r²SCAN_eV": -0.07, "shift_with_the_hole_eV": {"r²SCAN": -0.13, "LAK": -0.15, "HSE06": -0.13}}, {"line": "Zn 2p of atom 53", "neighbours": "O at 1.99, 2.01, 2.08, 2.11 and 2.20 Å; nearest metal Zn at 2.86 Å", "initial-state_shift_in_r²SCAN_eV": -0.21, "shift_with_the_hole_eV": {"r²SCAN": -0.14, "LAK": -0.12, "HSE06": -0.15}}, {"line": "O 1s of atom 80", "neighbours_(and_how_many_O_each_metal_has)": "Zn at 1.97 Å (4 O), In at 2.18 Å (5 O), In at 2.20 Å (6 O), In at 2.25 Å (6 O)", "initial-state_shift_in_r²SCAN_eV": -0.08, "shift_with_the_hole_eV": {"r²SCAN": -0.19, "LAK": -0.19, "HSE06": -0.19}}, {"line": "O 1s of atom 85", "neighbours_(and_how_many_O_each_metal_has)": "Zn at 1.91 Å (4 O), In at 2.00 Å (4 O), In at 2.02 Å (5 O)", "initial-state_shift_in_r²SCAN_eV": -0.38, "shift_with_the_hole_eV": {"r²SCAN": -0.25, "LAK": -0.25, "HSE06": -0.26}}, {"line": "O 1s of atom 98", "neighbours_(and_how_many_O_each_metal_has)": "Ga at 1.81 Å (4 O), In at 2.10 Å (5 O), In at 2.16 Å (6 O)", "initial-state_shift_in_r²SCAN_eV": 0.04, "shift_with_the_hole_eV": {"r²SCAN": 0.18, "LAK": 0.2, "HSE06": 0.19}}, {"line": "O 1s of atom 102", "neighbours_(and_how_many_O_each_metal_has)": "Zn at 1.92 Å (4 O), Zn at 1.97 Å (4 O), Zn at 2.00 Å (4 O), In at 2.32 Å (6 O)", "initial-state_shift_in_r²SCAN_eV": 0.0, "shift_with_the_hole_eV": {"r²SCAN": -0.04, "LAK": -0.08, "HSE06": -0.08}}, {"line": "O 1s of atom 109", "neighbours_(and_how_many_O_each_metal_has)": "Ga at 1.82 Å (4 O), In at 2.07 Å (5 O), In at 2.19 Å (6 O)", "initial-state_shift_in_r²SCAN_eV": 0.16, "shift_with_the_hole_eV": {"r²SCAN": 0.26, "LAK": 0.31, "HSE06": 0.29}}, {"line": "O 1s of atom 136", "neighbours_(and_how_many_O_each_metal_has)": "Zn at 2.02 Å (5 O), In at 2.03 Å (5 O), In at 2.05 Å (6 O)", "initial-state_shift_in_r²SCAN_eV": -0.31, "shift_with_the_hole_eV": {"r²SCAN": -0.39, "LAK": -0.39, "HSE06": -0.4}}, {"line": "O 1s of atom 140", "neighbours_(and_how_many_O_each_metal_has)": "Zn at 2.08 Å (4 O), In at 2.17 Å (6 O), In at 2.18 Å (6 O), In at 2.29 Å (5 O)", "initial-state_shift_in_r²SCAN_eV": -0.02, "shift_with_the_hole_eV": {"r²SCAN": -0.23, "LAK": -0.24, "HSE06": -0.22}}, {"line": "O 1s of atom 149", "neighbours_(and_how_many_O_each_metal_has)": "Ga at 1.87 Å (4 O), Zn at 1.96 Å (4 O), Zn at 2.04 Å (5 O), Zn at 2.08 Å (4 O)", "initial-state_shift_in_r²SCAN_eV": 0.63, "shift_with_the_hole_eV": {"r²SCAN": 0.72, "LAK": 0.7, "HSE06": 0.73}}], "initial-state_shifts_of_all_its_atoms_in_r²SCAN_eV": {"In": {"atoms": 40, "standard_deviation": 0.25, "least": -0.47, "most": 0.64, "mean_by_neighbours,_where_three_or_more_have_them": {"the 19 with 5 O": 0.05, "the 19 with 6 O": -0.06}}, "Ga": {"atoms": 8, "standard_deviation": 0.29, "least": -0.42, "most": 0.48, "mean_by_neighbours,_where_three_or_more_have_them": {"the 7 with 4 O": 0.06}}, "Zn": {"atoms": 24, "standard_deviation": 0.25, "least": -0.49, "most": 0.47, "mean_by_neighbours,_where_three_or_more_have_them": {"the 17 with 4 O": 0.08, "the 7 with 5 O": -0.18}}, "O": {"atoms": 96, "standard_deviation": 0.36, "least": -1.07, "most": 0.98, "mean_by_neighbours,_where_three_or_more_have_them": {"the 8 with In2Ga": 0.01, "the 3 with In2GaZn": 0.35, "the 7 with In2Zn": -0.39, "the 18 with In2Zn2": -0.04, "the 3 with In3": -0.22, "the 17 with In3Zn": 0.09, "the 15 with In4": 0.03, "the 7 with InGaZn": -0.22, "the 6 with InGaZn2": 0.11, "the 3 with InZn3": 0.0}}}, "mean_binding_energy_of_O_1s_less_a_metal_line's,_less_the_same_in_its_crystalline_oxide_eV": {"In 3d, against In₂O₃": {"r²SCAN": 0.03, "LAK": 0.01, "HSE06": 0.02}, "Ga 2p, against β-Ga₂O₃": {"r²SCAN": -0.32, "LAK": -0.29, "HSE06": -0.31}, "Zn 2p, against ZnO": {"r²SCAN": -0.4, "LAK": -0.37, "HSE06": -0.35}}, "mean_seconds_for_one_hole_on_16_vCPUs,_with_the_last_two_starting_from_r²SCAN's_orbitals": {"the start in PBEsol": 218, "r²SCAN": 380, "LAK": 450, "HSE06": 2342}, "run_times": ["r²SCAN ground state, with core levels and field gradients, in VASP (168 atoms): 848 s on 16 vCPUs (Intel Xeon).", "single points with a core hole in r²SCAN, then LAK, then HSE06, in VASP, 14 runs (168 atoms): 2,267 to 4,988 s each on 16 vCPUs (AMD EPYC, Intel Xeon).", "LAK ground state, with core levels and field gradients, in VASP (168 atoms): 760 s on 16 vCPUs (AMD EPYC).", "HSE06 ground state, with core levels and field gradients, in VASP (168 atoms): 3,618 s on 16 vCPUs (AMD EPYC)."]}